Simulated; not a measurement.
{"formula": "MgHf4Ir5", "space_group": "P4/mmm", "property": "orbital make-up of the electronic states", "method": {"name": "r²SCAN, with Löwdin's projections of the states", "program": "our DFT code", "known_error": "In our tests on 61 crystals, our DFT code and VASP agreed within 0.05 eV on a centre and 1 point on a share nine times in ten, but another choice of orbitals often changes a share by 10 to 60% of itself, and typically moves a centre by 0.1 eV, or by 0.3 for an early metal's d and 0.7 for a metal's p."}, "notes": ["Our DFT code projects the states on free atoms' orbitals, made orthogonal by Löwdin's method, and our own script averages over energy, so counts and shares are approximate.", "A shell's centre is the mean energy of the middle 80% of its filled states, over all its element's atoms, and its marks are the means around their 10% and 90% points. Its count includes its share of the bonds, so a formally empty shell has one too.", "Energies are from the Fermi level, and states are counted down to −12 eV, or −17 for Hf 5d. A shell may have gaps between its marks, so its centre is a mean and needn't be a level. Weight in a distant band can pull a mark far out, and the centre too.", "Densities of states are of both spins, and are converged to about 5%, except beside narrow peaks and in dips. Those at the Fermi level are averaged over about 0.1 eV, so beside a steep edge they take in its tail.", "The rest of the states lies in shells that aren't named, such as most elements' outer s, or in no orbital, as between the atoms. Most metals' empty p shells aren't projected on, so their neighbours' counts and shares take in part of that weight.", "These states are calculated without spin–orbit coupling, which would split Hf 5d and Ir 5d."], "structure": {"cell": {"a": 3.325, "c": 15.37}, "sites": [["Mg", "1a", 0, 0, 0], ["Hf", "2g", 0, 0, 0.1922], ["Hf", "2g", 0, 0, 0.3982], ["Ir", "1d", 0.5, 0.5, 0.5], ["Ir", "2h", 0.5, 0.5, 0.1], ["Ir", "2h", 0.5, 0.5, 0.299]], "relaxed_in": "r²SCAN", "starting_structure": "a calculated one from the Alexandria database"}, "values": {"filled_shells": {"Hf 5d": {"electrons_per_atom": 3.0, "centre_eV": -3.81, "lower_mark_eV": -5.9, "upper_mark_eV": -1.2}, "Ir 5d": {"electrons_per_atom": 8.1, "centre_eV": -3.49, "lower_mark_eV": -5.3, "upper_mark_eV": -1.7}}, "states_at_the_fermi_level_per_eV_per_atom": 0.5, "mean_states_per_eV_per_atom_in_ranges_from_the_fermi_level": {"−1.5 to 0 eV": 0.35, "−0.3 to 0 eV": 0.53, "0 to 0.3 eV": 0.55, "0 to 1.5 eV": 0.81}, "shares_at_the_fermi_level_percent": {"Ir 5d": 47, "Hf 5d": 35, "the rest": 19}, "states_at_the_fermi_level_per_eV_per_atom_of_its_element": {"Hf 5d": 0.44, "Ir 5d": 0.47}}, "ground_state": {"method": "r²SCAN", "program": "our DFT code", "energy_above_hull_meV_per_atom": 75, "magnetic_order": "none"}, "notes_on_the_results": {"notes": ["Within 1.5 eV of the Fermi level the density of states, per eV and atom and averaged over about 0.1 eV, is highest (1.00) at +1.05 eV. Within 1.5 eV of the Fermi level it is lowest (0.19) at −0.75 eV."]}, "run_times": {"this_property": ["Our DFT code, r²SCAN single point with density of states (10 atoms, 363 k-points, 2,000-point k-mesh for the density of states): 46 s on 16 vCPUs (Intel Xeon)."]}}